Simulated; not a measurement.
{"material": "amorphous GeO₂", "defect": "interstitial O", "method": "These results are calculated by density functional theory, in the hybrid HSE06 unless a key names another functional. The film is modelled by 6 periodic cells, with no surface, which were chosen from 11 for a low energy and a wide gap. First the learned potential PET-MAD-S 1.6 quenched them from the melt at about 60 K/ps, with springs to keep hot anions from pairing. r²SCAN then aged each by keeping whichever of over 100 local disturbances lowered it, and r²SCAN+rVV10 relaxed it to zero stress. Plain r²SCAN then relaxed its atoms once more. Each site is a random hollow of a cell. The film only relaxes about the defect, and isn't melted or annealed with it. The search can move the defect by a bond or more, and to another place at each charge. Our plane-wave PAW DFT code relaxed each charge at fixed volume and spin, first in r²SCAN (500 eV) from distorted starts and from the neighbouring charges' structures, and then in HSE06 (450 eV) from the best of those, at the k-point (¼, ¼, ¼), with Γ too for the band edges. Spin–orbit coupling and zero-point motion are left out. Charged cells have Kumagai and Oba's correction, and vertical levels that of Gake et al., both in our own code, with the film's dielectric constants from perturbation theory in r²SCAN, at Γ in one to three of its cells.", "known_error": "In our tests, mostly on vacancies, H and main-group guests in oxides and nitrides, a site's thermodynamic level in HSE06 moved by 0.05 eV in VASP at the same structures (root mean square), by 0.2 in a cell four times as large, and by 0.2 with 60% more starts, which moved a mean of six sites by 0.1. Most hardly moved, and a few by 1 eV or more. Those starts moved HSE06's vertical levels by 0.4 eV, and formation energies in both HSE06 and r²SCAN by 0.2, apart from two sites in Si₃N₄. Where we compared them, HSE06's gaps of such cells lay from about 1.5 eV under measured ones (SiO₂ and AlN) to about 1 over (Nb₂O₅), so whether a level near an edge is in a real film's gap isn't settled.", "check_against_measurements": "In HSE06, eleven vertical levels in amorphous oxides were 0.9 eV from measured absorption, photoemission and detrapping energies (root mean square), which misses our bar of 0.6, though an absorption also has the attraction that these leave out. The error in a change was 1.2 eV, against 2.1 for predicting none. HSE06's thermodynamic levels in two silicate glasses failed against redox potentials in melts: under 80% of pairs were in order, and changes were worse than predicting none. A melt compensates each charge and these cells don't, and the errors follow the defect's charge, by about 1 eV for each unit.", "definitions": "A level is the Fermi level at which two relaxed charges are equal in energy, whatever barrier lies between them. A vertical level keeps the atoms of its first charge, and has no attraction between electron and hole. Each method's edges are its own highest filled and lowest empty levels of the same cell with nothing added. They can be tail states, and they and the film's own traps can lie on the miscoordinated atoms that a fast quench leaves. U is the level at which a charge gains an electron less that at which it loses one. It is given only at sites where every carrier is on or beside the defect, so its mean needn't be the difference of the mean levels. A carrier counts as spread if under about half of it lies in a sphere of 15 atoms' volume. So small a cell can't hold a shallow, hydrogen-like state. A state with no unpaired electron is spin-restricted. Each method has its own state of each charge, which is the lowest that it found, except that one with a spread carrier has to be 0.7 eV lower to count, and one with a carrier trapped elsewhere 0.5 eV. Charges that weren't tried can be lower, as the film itself can trap further carriers. A bond is any contact within 0.45 Å of the covalent radii's sum that no third atom bridges at over 80°. Formation energies have the Fermi level at the method's own valence edge, and exchange atoms with O₂ molecules. They leave out what the glass itself gained, where undoing the defect shows a gain. An atom's spin or share is that in its Voronoi cell.", "charges_tried": ["+1", "0", "−1", "−2"], "site": "5 of 6", "place_angstrom": [8.95, 3.31, 4.46], "the_host_cells_atoms_by_number_of_bonds_in_r2scan": {"Ge": {"4": 36}, "O": {"2": 72}}, "structure_before_relaxing_made_from_the_r2scan_host": {"lattice_angstrom": [[12.326, -0.205, -0.277], [-0.206, 11.805, -0.128], [-0.279, -0.127, 11.4]], "positions_angstrom": {"Ge1": [4.34, 6.1, 3.84], "Ge2": [3.3, 0.14, 9.24], "Ge3": [2.19, 4.35, 8.9], "Ge4": [5.08, 2.06, 2.57], "Ge5": [4.16, 5.97, 7.0], "Ge6": [8.89, 7.92, 3.61], "Ge7": [11.45, 9.47, 8.55], "Ge8": [5.05, 1.23, 6.77], "Ge9": [4.36, 2.43, 10.8], "Ge10": [7.1, 5.72, 4.65], "Ge11": [1.97, 9.57, 7.82], "Ge12": [6.59, 3.94, 7.17], "Ge13": [1.63, 4.59, 3.51], "Ge14": [11.07, 9.94, 3.8], "Ge15": [8.91, 7.89, 9.43], "Ge16": [0.25, 2.47, 1.56], "Ge17": [8.96, 4.91, 8.85], "Ge18": [4.72, 11.15, 3.91], "Ge19": [4.97, 8.71, 7.75], "Ge20": [1.49, 6.27, 11.2], "Ge21": [6.52, 8.93, 5.05], "Ge22": [4.21, 7.78, 1.2], "Ge23": [-0.07, 11.8, -0.16], "Ge24": [9.91, 2.14, 8.42], "Ge25": [1.78, 11.07, 4.94], "Ge26": [0.57, 1.84, 8.25], "Ge27": [-0.16, 6.57, 2.27], "Ge28": [1.33, 9.04, 0.97], "Ge29": [6.85, 10.15, 9.62], "Ge30": [10.08, 4.5, 0.68], "Ge31": [7.22, 1.48, 10.13], "Ge32": [10.77, -0.15, 6.56], "Ge33": [2.85, 2.35, 4.96], "Ge34": [10.52, 0.23, 1.87], "Ge35": [8.05, 2.21, 1.78], "Ge36": [7.4, 8.48, 0.58], "O37": [3.23, 10.33, 4.32], "O38": [3.37, 3.57, 9.93], "O39": [3.03, 5.42, 2.92], "O40": [0.95, 1.52, 0.26], "O41": [9.11, 6.57, 8.31], "O42": [0.83, 5.72, 1.1], "O43": [0.9, 7.92, 10.92], "O44": [11.26, 3.22, 0.68], "O45": [4.82, 0.31, 2.57], "O46": [10.51, 10.1, 7.22], "O47": [8.13, 7.38, 10.91], "O48": [8.25, 8.95, 4.89], "O49": [11.92, 1.11, 2.44], "O50": [7.26, 4.5, 8.68], "O51": [7.61, 4.64, 5.91], "O52": [4.96, 4.43, 6.87], "O53": [0.27, 5.69, 3.72], "O54": [1.84, 3.76, 5.03], "O55": [7.19, -0.01, 9.24], "O56": [3.48, 6.52, 0.2], "O57": [4.59, 0.12, 8.04], "O58": [5.86, 2.55, 9.88], "O59": [3.05, 9.11, 1.33], "O60": [0.45, 8.76, 8.11], "O61": [2.81, 5.73, 8.04], "O62": [5.49, 0.42, 5.3], "O63": [8.57, 6.21, 3.86], "O64": [5.26, 9.51, 9.26], "O65": [1.95, 0.91, 4.52], "O66": [11.51, 1.82, 9.05], "O67": [6.77, 2.4, 2.94], "O68": [8.04, 8.41, 2.18], "O69": [6.19, 7.2, 5.11], "O70": [1.93, 1.17, 9.05], "O71": [0.47, 10.14, 4.3], "O72": [5.85, 9.59, 6.51], "O73": [3.6, 6.4, 5.4], "O74": [4.69, 7.49, 2.85], "O75": [10.52, 8.55, 9.69], "O76": [5.76, 5.04, 3.75], "O77": [10.76, 0.04, 0.12], "O78": [9.85, 3.79, 7.83], "O79": [0.74, 10.65, 0.89], "O80": [4.7, 2.92, 1.1], "O81": [6.48, 2.19, 7.13], "O82": [3.96, 0.72, 10.73], "O83": [5.35, 7.01, 7.78], "O84": [0.32, 8.25, 2.21], "O85": [8.77, 2.19, 9.74], "O86": [7.5, 10.12, -0.07], "O87": [5.73, 8.04, 0.39], "O88": [-0.04, 0.96, 6.87], "O89": [5.91, 9.89, 3.72], "O90": [9.18, 1.11, 2.51], "O91": [10.6, 8.24, 3.83], "O92": [9.54, 0.94, 7.18], "O93": [7.43, 1.29, 0.43], "O94": [7.95, 9.15, 8.67], "O95": [2.52, 10.31, 9.31], "O96": [3.27, 8.54, 7.31], "O97": [9.59, 4.95, 10.46], "O98": [1.19, 3.42, 7.83], "O99": [1.78, 10.89, 6.68], "O100": [1.07, 5.17, 9.96], "O101": [1.54, 3.29, 2.34], "O102": [10.51, 5.95, 1.6], "O103": [3.54, 2.09, 6.54], "O104": [10.4, 10.38, 2.26], "O105": [-0.26, 11.12, 9.6], "O106": [10.32, 11.2, 4.77], "O107": [8.61, 3.82, 1.36], "O108": [4.12, 2.75, 3.84], "O109": [8.95, 3.31, 4.46]}}, "gap_in_hse06_ev": 5.19, "gap_in_r2scan_ev": 3.9, "levels": [{"charges": "+1/0", "above_valence_edge_in_hse06_ev": 1.46, "below_conduction_edge_in_hse06_ev": 3.73, "above_valence_edge_in_r2scan_ev": 0.62}, {"charges": "0/−1", "above_valence_edge_in_hse06_ev": 3.41, "below_conduction_edge_in_hse06_ev": 1.79, "above_valence_edge_in_r2scan_ev": 2.22}, {"charges": "−1/−2", "above_valence_edge_in_hse06_ev": 2.66, "below_conduction_edge_in_hse06_ev": 2.54, "above_valence_edge_in_r2scan_ev": 1.84}, {"charges": "0/−2", "above_valence_edge_in_hse06_ev": 3.03, "below_conduction_edge_in_hse06_ev": 2.16, "above_valence_edge_in_r2scan_ev": 2.03}], "vertical_levels": [{"from_charge": "+1", "to_charge": "0", "above_valence_edge_in_hse06_ev": 3.93, "below_conduction_edge_in_hse06_ev": 1.26}, {"from_charge": "−1", "to_charge": "−2", "above_valence_edge_in_hse06_ev": 4.63, "below_conduction_edge_in_hse06_ev": 0.56}, {"from_charge": "−2", "to_charge": "−1", "above_valence_edge_in_hse06_ev": 1.26, "below_conduction_edge_in_hse06_ev": 3.93}], "u_by_charge_in_hse06_ev": {"0": 1.95, "−1": -0.75}, "states_in_hse06": [{"charge": "+1", "unpaired_electrons": 1, "carriers": "on or beside the defect", "lowest_of_the_charges_tried_at_fermi_levels": "below 1.46 eV", "formation_energy_in_hse06_ev": -0.21, "formation_energy_in_r2scan_ev": 0.53, "correction_included_in_hse06_ev": 0.35, "bonds_of_the_added_O": "O at 1.28, Ge at 2.06 Å", "O_atoms_that_moved_over_1.2_angstrom_and_may_have_moved_the_defect": 4, "new_bonds_between_anions": ["O51–O109 at 1.29 Å"], "atoms_with_most_spin": [{"atom": "O109", "spin": 0.56}, {"atom": "O51", "spin": 0.41, "from_the_added_atom_angstrom": 1.3, "bonds": "O at 1.28, Ge at 1.89 Å"}], "unpaired_electrons_tried_in_either_method": [1, 3], "starts": {"HSE06": 1, "r²SCAN": 35}, "largest_force_ev_per_angstrom": 0.015, "relaxed_positions_of_atoms_that_moved_over_0.15_angstrom": {"Ge1": [4.25, 6.11, 3.68], "Ge3": [2.59, 4.28, 8.78], "Ge5": [4.59, 5.85, 6.76], "Ge6": [8.89, 8.08, 3.84], "Ge7": [11.37, 9.56, 8.43], "Ge8": [4.83, 1.1, 6.77], "Ge10": [6.97, 5.78, 4.54], "Ge12": [6.79, 3.67, 7.05], "Ge13": [1.63, 4.45, 3.3], "Ge15": [8.9, 7.98, 9.57], "Ge16": [0.18, 2.51, 1.35], "Ge17": [8.83, 4.91, 9.03], "Ge19": [4.85, 8.68, 7.84], "Ge20": [1.78, 6.47, 10.84], "Ge22": [4.26, 7.95, 1.23], "Ge27": [0.04, 6.47, 1.78], "Ge28": [1.48, 9.12, 0.8], "Ge29": [6.74, 10.15, 9.74], "Ge32": [10.82, 0.01, 6.5], "Ge35": [8.1, 2.14, 1.95], "Ge36": [7.51, 8.62, 0.79], "O38": [3.18, 3.53, 10.24], "O39": [3.05, 5.29, 2.78], "O41": [9.04, 6.57, 8.57], "O42": [0.9, 5.74, 0.43], "O43": [1.13, 8.1, 10.68], "O44": [11.34, 3.36, 0.33], "O46": [10.4, 10.28, 7.18], "O47": [8.29, 7.56, 11.15], "O48": [8.19, 9.02, 5.15], "O49": [11.74, 1.35, 2.32], "O50": [7.22, 4.48, 8.48], "O51": [8.16, 3.36, 5.79], "O52": [6.05, 4.93, 6.06], "O53": [0.31, 5.56, 3.25], "O54": [1.7, 3.64, 4.84], "O55": [7.02, -0.02, 9.36], "O56": [3.61, 6.68, 0.24], "O59": [3.19, 9.34, 1.14], "O60": [0.33, 8.86, 7.94], "O61": [3.96, 4.55, 7.71], "O63": [8.52, 6.38, 4.04], "O64": [5.18, 9.42, 9.37], "O65": [1.98, 0.79, 4.42], "O68": [8.17, 8.65, 2.37], "O72": [5.69, 9.58, 6.6], "O73": [3.65, 6.14, 5.34], "O74": [4.32, 7.67, 2.95], "O76": [5.78, 5.26, 3.4], "O78": [9.89, 3.92, 8.05], "O81": [6.2, 2.09, 7.23], "O84": [0.59, 8.12, 1.96], "O86": [7.4, 10.2, 0.05], "O87": [5.91, 7.98, 0.69], "O90": [9.05, 0.81, 2.53], "O91": [10.58, 8.35, 4.05], "O92": [9.61, 1.15, 7.08], "O93": [7.45, 1.47, 0.49], "O94": [7.86, 9.17, 8.82], "O96": [3.16, 8.45, 7.43], "O97": [8.81, 4.7, 10.73], "O98": [1.25, 3.55, 7.95], "O100": [1.97, 5.84, 9.25], "O101": [1.56, 3.23, 2.07], "O102": [10.65, 6.0, 1.27], "O104": [10.63, 10.38, 2.25], "O106": [10.47, 11.35, 4.72], "O107": [8.94, 3.67, 1.85], "O109": [8.16, 4.12, 4.76]}}, {"charge": "0", "unpaired_electrons": 0, "carriers": "on or beside the defect", "lowest_of_the_charges_tried_at_fermi_levels": "above 1.46 eV and below 3.03 eV", "formation_energy_in_hse06_ev": 1.25, "formation_energy_in_r2scan_ev": 1.14, "bonds_of_the_added_O": "O at 1.45, Ge at 1.78 Å", "O_atoms_that_moved_over_1.2_angstrom_and_may_have_moved_the_defect": 1, "new_bonds_between_anions": ["O107–O109 at 1.45 Å"], "other_minima": [{"uncorrected_energy_over_this_in_hse06_ev": 0.92, "unpaired_electrons": 0}], "unpaired_electrons_tried_in_either_method": [0, 2], "starts": {"HSE06": 2, "r²SCAN": 28}, "largest_force_ev_per_angstrom": 0.025, "relaxed_positions_of_atoms_that_moved_over_0.15_angstrom": {"Ge4": [4.94, 1.95, 2.58], "Ge14": [11.11, 9.87, 3.95], "Ge16": [0.01, 2.59, 1.5], "Ge17": [8.95, 5.0, 8.66], "Ge30": [10.15, 4.78, 0.46], "Ge33": [2.71, 2.28, 4.95], "Ge34": [10.45, 0.09, 1.93], "Ge35": [7.96, 1.82, 2.04], "O40": [0.77, 1.53, 0.32], "O41": [8.97, 6.66, 8.11], "O44": [11.3, 3.5, 0.39], "O45": [4.64, 0.21, 2.55], "O47": [8.08, 7.43, 10.78], "O49": [11.46, 1.43, 2.4], "O54": [1.7, 3.69, 5.02], "O62": [5.34, 0.33, 5.28], "O63": [8.47, 6.23, 3.69], "O65": [1.83, 0.81, 4.56], "O67": [6.61, 2.11, 3.07], "O68": [8.27, 8.53, 2.04], "O71": [0.42, 9.96, 4.75], "O77": [10.71, -0.12, 0.2], "O79": [0.88, 10.72, 0.89], "O84": [0.49, 8.33, 2.29], "O90": [8.87, 0.43, 2.55], "O94": [8.01, 9.29, 8.64], "O97": [9.63, 5.22, 10.25], "O99": [1.97, 10.94, 6.79], "O101": [1.32, 3.29, 2.35], "O102": [10.6, 6.17, 1.45], "O104": [10.83, 10.36, 2.32], "O107": [8.59, 4.15, 1.06], "O108": [3.95, 2.66, 3.8], "O109": [9.0, 3.27, 2.13]}}, {"charge": "−1", "unpaired_electrons": 1, "carriers": "on or beside the defect", "formation_energy_in_hse06_ev": 4.66, "formation_energy_in_r2scan_ev": 3.36, "correction_included_in_hse06_ev": 0.18, "bonds_of_the_added_O": "Ge at 1.83, Ge at 2.00 Å", "atoms_with_most_spin": [{"atom": "O109", "spin": 0.78}, {"atom": "O107", "spin": 0.2, "from_the_added_atom_angstrom": 2.2, "bonds": "Ge at 1.77, Ge at 1.82 Å"}], "unpaired_electrons_tried_in_either_method": [1], "starts": {"HSE06": 1, "r²SCAN": 21}, "largest_force_ev_per_angstrom": 0.014, "relaxed_positions_of_atoms_that_moved_over_0.15_angstrom": {"Ge1": [4.7, 6.2, 3.89], "Ge6": [8.77, 7.89, 3.7], "Ge10": [7.58, 4.91, 4.21], "Ge12": [6.68, 3.83, 7.11], "Ge13": [1.88, 4.68, 3.5], "Ge18": [4.57, 11.13, 3.84], "Ge21": [6.3, 8.85, 4.94], "Ge31": [7.27, 1.52, 10.29], "Ge35": [8.07, 2.34, 2.01], "O37": [3.09, 10.3, 4.26], "O39": [3.34, 5.41, 2.97], "O45": [4.59, 0.27, 2.52], "O48": [8.05, 8.94, 4.89], "O51": [7.76, 4.31, 5.83], "O53": [0.52, 5.79, 3.68], "O55": [7.18, 0.02, 9.4], "O62": [5.32, 0.39, 5.24], "O63": [8.71, 6.2, 4.0], "O67": [6.62, 2.2, 2.97], "O68": [7.98, 8.25, 2.19], "O69": [6.01, 7.15, 4.87], "O71": [0.33, 10.15, 4.44], "O72": [5.72, 9.56, 6.43], "O73": [3.66, 6.25, 5.36], "O74": [4.78, 7.49, 2.69], "O76": [5.97, 4.94, 3.57], "O87": [5.74, 7.96, 0.25], "O91": [10.46, 8.31, 3.89], "O93": [7.53, 1.4, 0.59], "O101": [1.6, 3.42, 2.3], "O107": [8.56, 3.89, 1.2], "O109": [8.64, 3.64, 3.42]}}, {"charge": "−2", "unpaired_electrons": 0, "lowest_of_the_charges_tried_at_fermi_levels": "above 3.03 eV", "formation_energy_in_hse06_ev": 7.32, "formation_energy_in_r2scan_ev": 5.2, "correction_included_in_hse06_ev": 0.91, "bonds_of_the_added_O": "Ge at 1.72, Ge at 1.82 Å", "unpaired_electrons_tried_in_either_method": [0], "starts": {"HSE06": 2, "r²SCAN": 12}, "largest_force_ev_per_angstrom": 0.01, "relaxed_positions_of_atoms_that_moved_over_0.15_angstrom": {"Ge1": [4.71, 6.15, 3.94], "Ge4": [4.93, 2.01, 2.51], "Ge6": [8.72, 7.84, 3.68], "Ge10": [7.62, 4.76, 4.23], "Ge13": [1.84, 4.7, 3.5], "Ge14": [10.9, 9.96, 3.86], "Ge18": [4.5, 11.15, 3.81], "Ge21": [6.25, 8.89, 4.9], "Ge22": [4.24, 7.64, 1.11], "Ge31": [7.29, 1.55, 10.4], "Ge35": [8.08, 2.47, 2.09], "O37": [3.03, 10.31, 4.26], "O39": [3.28, 5.5, 3.0], "O45": [4.49, 0.29, 2.49], "O48": [7.99, 8.97, 4.79], "O50": [7.38, 4.4, 8.68], "O51": [7.69, 4.44, 5.96], "O52": [5.03, 4.36, 7.12], "O53": [0.45, 5.77, 3.69], "O55": [7.19, 0.06, 9.46], "O56": [3.47, 6.47, 0.05], "O59": [3.05, 8.92, 1.39], "O62": [5.27, 0.4, 5.21], "O63": [8.62, 6.19, 4.08], "O67": [6.56, 2.18, 2.98], "O68": [8.0, 8.17, 2.12], "O69": [5.87, 7.23, 4.95], "O71": [0.28, 10.14, 4.45], "O73": [3.67, 6.09, 5.41], "O74": [4.95, 7.33, 2.63], "O76": [5.95, 4.89, 3.71], "O87": [5.69, 8.03, 0.2], "O89": [5.69, 9.92, 3.6], "O91": [10.4, 8.29, 3.88], "O93": [7.45, 1.42, 0.68], "O97": [9.79, 5.04, 10.38], "O101": [1.59, 3.42, 2.29], "O106": [10.15, 11.2, 4.86], "O107": [8.54, 3.77, 0.88], "O108": [3.97, 2.71, 3.78], "O109": [8.6, 3.59, 3.44]}}]}